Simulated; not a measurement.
{"formula": "Sr5OS4", "space_group": "I4", "property": "Raman spectrum", "method": {"name": "harmonic modes at Γ, from force constants by displacements in r²SCAN+rVV10, and Born charges and Raman tensors by perturbation theory in r²SCAN, with Placzek's formula for a powder's areas at 532 nm and 300 K, off resonance", "program": "The DFT code, with our own scripts for the modes, their symmetries and their areas", "known_error": "In our tests on 40 insulators, half of 110 measured Raman lines were met within 1.4%, and nine in ten within 7%; the line of largest area was the one that is measured strongest in 8 of 10 crystals (whose spectra we took from memory), and no efficiency was set against a measured one."}, "notes": ["Strongest means of largest area. Widths aren't calculated, and a narrow line may stand taller.", "Only a few kinds of bond are examined in naming a mode's motion, so it may also stretch others.", "Stability away from Γ wasn't calculated.", "The remaining notes are on the crystal's structure and ground state.", "The gap in r²SCAN+rVV10 is typically 20 to 30% too narrow, by our tests."], "caution": "Some of these results are doubtful; see the notes after them.", "values": {"lines_allowed_by_symmetry": 20, "strongest_line_cm-1": 114, "strongest_line_percent_of_area": 16, "strongest_line_efficiency_1e-9_per_cm_per_sr": 9.2, "total_efficiency_1e-9_per_cm_per_sr": 56, "lines": [{"frequency_cm-1": 72, "symmetry": "B", "area_percent_of_strongest": 14, "kinetic_energy_and_motion": "Sr 99%"}, {"frequency_cm-1": 100, "symmetry": "E", "area_percent_of_strongest": 46, "kinetic_energy_and_motion": "Sr 83%; stretches Sr–O"}, {"frequency_cm-1": 102, "symmetry": "B", "area_percent_of_strongest": 3, "kinetic_energy_and_motion": "Sr 84%, S 16%"}, {"frequency_cm-1": 109, "symmetry": "E", "area_percent_of_strongest": 53, "kinetic_energy_and_motion": "Sr 83%, S 16%"}, {"frequency_cm-1": 114, "symmetry": "A", "area_percent_of_strongest": 100, "kinetic_energy_and_motion": "Sr 97%"}, {"frequency_cm-1": 120, "symmetry": "A", "area_percent_of_strongest": 95, "kinetic_energy_and_motion": "Sr 93%"}, {"frequency_cm-1": 141, "symmetry": "A", "area_percent_of_strongest": 8, "kinetic_energy_and_motion": "Sr 97%"}, {"frequency_cm-1": 144, "symmetry": "E", "area_percent_of_strongest": 3, "kinetic_energy_and_motion": "Sr 88%"}, {"frequency_cm-1": 157, "symmetry": "B", "area_percent_of_strongest": "<1", "kinetic_energy_and_motion": "Sr 89%"}, {"frequency_cm-1": 189, "symmetry": "E", "area_percent_of_strongest": 4, "kinetic_energy_and_motion": "S 65%, Sr 25%"}, {"frequency_cm-1": 195, "symmetry": "A", "area_percent_of_strongest": 67, "kinetic_energy_and_motion": "S 96%"}, {"frequency_cm-1": 202, "symmetry": "A", "area_percent_of_strongest": 4, "kinetic_energy_and_motion": "S 71%, Sr 29%"}, {"frequency_cm-1": 218, "symmetry": "B", "area_percent_of_strongest": 8, "kinetic_energy_and_motion": "S 88%"}, {"frequency_cm-1": 219, "symmetry": "E", "area_percent_of_strongest": 13, "kinetic_energy_and_motion": "S 81%, Sr 16%"}, {"frequency_cm-1": 221, "symmetry": "B", "area_percent_of_strongest": 4, "kinetic_energy_and_motion": "S 94%"}, {"frequency_cm-1": 226, "symmetry": "E", "area_percent_of_strongest": 33, "kinetic_energy_and_motion": "O 50%, S 28%, Sr 22%; stretches Sr–O"}, {"frequency_cm-1": 240, "symmetry": "B", "area_percent_of_strongest": 21, "kinetic_energy_and_motion": "S 90%"}, {"frequency_cm-1": 253, "symmetry": "A", "area_percent_of_strongest": 52, "kinetic_energy_and_motion": "S 57%, O 39%"}, {"frequency_cm-1": 261, "symmetry": "E", "area_percent_of_strongest": 23, "kinetic_energy_and_motion": "S 71%, O 22%"}, {"frequency_cm-1": 272, "symmetry": "A", "area_percent_of_strongest": 58, "kinetic_energy_and_motion": "O 58%, S 41%; stretches Sr–O"}], "optical_modes_by_where_symmetry_allows_them": {"Raman": "6B", "Raman and infrared": "7A + 7E"}, "mean_electronic_permittivity": 4.19}, "structure": {"cell": {"a": 9.22, "c": 5.959}, "sites": [["Sr", "2a", 0, 0, 0], ["Sr", "8c", 0.0906, 0.2784, 0.4559], ["O", "2a", 0, 0, 0.415], ["S", "8c", 0.0955, 0.2992, 0.9536]], "relaxed_in": "r²SCAN+rVV10", "starting_structure": "a calculated one from the Alexandria database"}, "ground_state": {"method": "r²SCAN+rVV10", "program": "dft", "energy_above_hull_meV_per_atom": 81, "magnetic_order": "none"}, "notes_on_the_results": {"notes": ["The line at 120 cm⁻¹ is 95% as strong as the strongest, so a small error could make them change places.", "In the vibration at 114 cm⁻¹, with the largest move of an atom taken as 0.1 Å, the first-order changes of length include −0.04 to +0.12 Å for Sr–O (2.47 to 2.71 Å long, and changing most at 2.47) and −0.02 to +0.05 Å for Sr–S (2.91 to 3.09 Å long, and changing most at 3.09).", "For the three strongest lines, the sites with at least 15% of the kinetic energy are: Sr2 (54%) and Sr1 (43%) in the A line at 114 cm⁻¹; Sr2 (73%) and Sr1 (20%) in the A line at 120 cm⁻¹; S (96%) in the A line at 195 cm⁻¹. An element's sites are numbered in the structure's order.", "Polar modes are given at their transverse frequencies, with only the Raman area that is scattered within about 15 cm⁻¹ of those. Their longitudinal and oblique waves scatter at other frequencies, up to 335 cm⁻¹, and are left out of the lines, the total and the shares."]}, "run_times": {"this_property": ["r²SCAN+rVV10 finite-difference Γ-point phonons with their ground state (10 atoms, 45 k-points): 88 s on 16 vCPUs (Intel Xeon).", "r²SCAN DFPT permittivity and Born charges with their ground state (10 atoms, 45 k-points, further k-points of its own for the field's response): 14 s on 16 vCPUs (Intel Xeon).", "r²SCAN DFPT Raman tensors and χ⁽²⁾ with their ground state (10 atoms, 3×3×3 k-mesh, 5×5×5 k-mesh for the density and further k-points of its own for the field's response): 1.7 min on 16 vCPUs (Intel Xeon).", "Together these used 55 vCPU-minutes."]}}